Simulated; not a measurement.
{"formula": "MnNi3", "space_group": "P6_3/mmc", "property": "Bader charges", "method": {"name": "r²SCAN, with Bader's analysis of the density", "program": "our DFT code", "known_error": "In our tests on over 100 crystals, our DFT code's and VASP's mean charges of an element differed by 0.01 e in the median, and by about 0.3 e at most, in perchlorates, where our DFT code's match a calculation with all the electrons."}, "notes": ["A Bader charge is not an oxidation state: in a salt it's usually smaller, and in an alloy it also counts how the atoms share the space.", "Our own script averages the atoms' charges, and gives any maximum of the density on a bond between two like atoms of a non-metal or metalloid to those atoms.", "Electrons between the atoms, as in an electride, count as an atom's unless the density has a maximum there.", "The remaining notes are on the crystal's structure and ground state.", "r²SCAN can give a metal moments that are too large, or that the real one lacks, and can choose the wrong order."], "values": {"mean_charges_e": {"Mn": 0.69, "Ni": -0.23}, "mean_basin_volumes_Å3": {"Mn": 10.2, "Ni": 11.6}}, "structure": {"cell": {"a": 5.036, "c": 4.093}, "sites": [["Mn", "2c", "1/3", "2/3", 0.25], ["Ni", "6h", 0.837, 0.674, 0.25]], "relaxed_in": "r²SCAN", "starting_structure": "a calculated one from the Alexandria database"}, "ground_state": {"method": "r²SCAN", "program": "our DFT code", "energy_above_hull_meV_per_atom": 32, "magnetic_order": "ferromagnetic"}, "notes_on_the_results": {"notes": ["The remaining notes are on the crystal's structure and ground state.", "The crystal lies 32 meV per atom above another structure of this formula, a measured one (COD 1523338) in space group Pm-3m."]}, "run_times": {"this_property": ["Our DFT code, r²SCAN single point with Bader charges (8 atoms, 1,200 k-points, spin-polarised): 73 s on 4 vCPUs (AMD EPYC)."]}}